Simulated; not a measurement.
{"formula": "Ba3CaO4", "space_group": "Amm2", "property": "dielectric response", "method": {"name": "r²SCAN perturbation theory, at 0 K", "program": "dft", "known_error": "In our tests against measurements, in r²SCAN, electronic permittivities of main-group and closed-shell compounds were typically 4% too high (65 crystals)."}, "notes": ["The indices and the reflectance, at normal incidence, hold well below the gap and above the vibrations, and the polarisability is by Clausius and Mossotti's relation. A single permittivity is a mean over directions, and the single index and the reflectance follow from the mean electronic permittivity. The principal indices are listed lowest first, and the birefringence is their spread.", "Tensors have x along a and y in the plane of a and b, and a Born tensor is that of the atom at its site's listed position, with a row for each direction of the field. An element's sites are numbered in the structure's order.", "The listed frequencies are harmonic, at Γ and transverse, with each degenerate set given once, and a negative one is imaginary. Stability away from Γ wasn't calculated.", "The remaining notes are on the crystal's structure and ground state.", "The gap in r²SCAN is typically 20 to 30% too narrow, by our tests."], "caution": "Some of these results are doubtful; see the notes after them.", "structure": {"cell": {"a": 5.317, "b": 7.775, "c": 7.768}, "sites": [["Ba", "2a", 0, 0, 0], ["Ba", "4e", 0.5, 0.2499, 0.246], ["Ca", "2a", 0, 0, 0.4725], ["O", "2b", 0.5, 0, 0.5049], ["O", "2b", 0.5, 0, 0.9955], ["O", "4d", 0, 0.2205, 0.2879]], "relaxed_in": "r²SCAN", "starting_structure": "a calculated one from the Open Quantum Materials Database"}, "values": {"static_permittivity": null, "electronic_permittivity": 3.78, "ionic_permittivity": null, "refractive_index": 1.95, "principal_refractive_indices": [1.932, 1.95, 1.953], "birefringence": 0.022, "reflectance_below_the_gap": 0.103, "electronic_polarisability_Å3_per_formula_unit": 18.4, "static_permittivity_tensor": null, "electronic_permittivity_tensor": [[3.8, 0, 0], [0, 3.82, 0], [0, 0, 3.73]], "born_charges_e": [{"site": "Ba1", "mean": 2.68, "tensor": [[2.95, 0, 0], [0, 2.59, 0], [0, 0, 2.49]]}, {"site": "Ba2", "mean": 2.66, "tensor": [[2.66, 0, 0], [0, 2.65, 0.01], [0, 0.03, 2.66]]}, {"site": "Ca", "mean": 2.27, "tensor": [[2.25, 0, 0], [0, 2.48, 0], [0, 0, 2.08]]}, {"site": "O1", "mean": -2.52, "tensor": [[-2.13, 0, 0], [0, -2.69, 0], [0, 0, -2.73]]}, {"site": "O2", "mean": -2.73, "tensor": [[-2.9, 0, 0], [0, -2.64, 0], [0, 0, -2.65]]}, {"site": "O3", "mean": -2.51, "tensor": [[-2.74, 0, 0], [0, -2.52, -0.14], [0, -0.2, -2.26]]}], "infrared_active_frequencies_cm-1": [-156, 79, 81, 101, 102, 103, 138, 142, 158, 159, 180, 183, 195, 199, 261, 264, 276, 293, 334], "permittivity_that_each_adds": null, "other_optical_frequencies_cm-1": [84, 234], "highest_polar_longitudinal_frequency_cm-1": 458}, "ground_state": {"method": "r²SCAN", "program": "dft", "energy_above_hull_meV_per_atom": 103, "magnetic_order": "none"}, "notes_on_the_results": {"notes": ["The static permittivity is too unsure to count as a result. A vibration at Γ is imaginary, at 156i cm⁻¹, so in r²SCAN the crystal would distort, unless zero-point motion or heat holds it. The ions' response holds only at a minimum. Moving the atoms along the vibration at 156i cm⁻¹ would lower the space group to Cm. From the electrons and the real vibrations alone, the static permittivity would be 14.7 along a, 24.6 along b and 24.5 along c, with a mean of 21.3. That leaves out a polar vibration that came out imaginary or at zero, so a real crystal's value may be far higher for a field along that vibration's dipole.", "The lowest optical vibration's kinetic energy is 67% O and 33% Ca, and the highest one's 88% O and 12% Ca.", "By site, the lowest vibration's kinetic energy is 67% O1 and 33% Ca."]}, "run_times": {"this_property": ["r²SCAN DFPT Γ-point phonons, permittivity and Born charges with their ground state (8 atoms, 96 k-points, further k-points of its own for the field's response): 20 s on 16 vCPUs (AMD EPYC)."]}}